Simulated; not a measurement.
{"formula": "Y2RhAl", "space_group": "P2_1/m", "property": "plasma frequency and Fermi velocity", "method": {"name": "r²SCAN", "program": "The DFT code and BoltzTraP2 26.3.1", "known_error": "In our tests on 28 metals, its plasma frequencies missed the measured ones by 13% in the median and were mostly too high, most of all in the magnets Fe and FeSn, at 1.7 and 2.6 times the measured."}, "notes": ["BoltzTraP2 interpolated the bands from 2233 irreducible k-points. The sums over the Fermi surface are at 300 K, without spin–orbit coupling. The plasma frequency is Drude's, unscreened. All electrons are taken to have one mean free path λ, which isn't calculated. Correlations that make electrons heavier are left out."], "values": {"plasma_frequency_eV": 3.12, "rms_fermi_velocity_1e5_m_per_s": 3.34, "resistivity_times_mean_free_path_1e-16_ohm_m2": 18.8, "lowest_plasma_frequency_eV": 2.5, "highest_plasma_frequency_eV": 4.02, "resistivity_times_mean_free_path_along_best_axis_1e-16_ohm_m2": 12.3, "resistivity_times_mean_free_path_along_worst_axis_1e-16_ohm_m2": 25.9}, "structure": {"cell": {"a": 6.101, "b": 3.761, "c": 8.61, "beta": 108.67}, "sites": [["Y", "2e", 0.1934, 0.25, 0.4049], ["Y", "2e", 0.7336, 0.25, 0.9466], ["Rh", "2e", 0.1198, 0.25, 0.791], ["Al", "2e", 0.6477, 0.25, 0.2854]], "relaxed_in": "r²SCAN", "starting_structure": "a calculated one from the Alexandria database"}, "ground_state": {"method": "r²SCAN", "program": "dft", "energy_above_hull_meV_per_atom": 70, "magnetic_order": "none"}, "notes_on_the_results": {"notes": ["The plasma frequency is 4.02 eV along b, 2.60 at 9° from the normal to the ab plane and 2.50 at 9° from a, with a root mean square of 3.12. On their own k-mesh, these sums have 0.78 states per eV and atom at the Fermi level.", "The resistivity times λ is 12.3 × 10⁻¹⁶ Ω m² along b, 25.1 at 4° from the normal to the ab plane and 25.9 at 4° from a, with a harmonic mean of 18.8."]}, "run_times": {"this_property": ["r²SCAN single point with band energies, 8 runs (8 atoms, 270 k-points): from 8 s (bands at 118 k-points) to 21 s (bands at 1,117 k-points) on 16 vCPUs (AMD EPYC), summing to 1.9 min.", "BoltzTraP2, band interpolation and Boltzmann transport, 4 runs (8 atoms, 7 bands): from 3 s (118 irreducible k-points) to 20 s (2,233 irreducible k-points) on 4 vCPUs (Intel Xeon), summing to 31 s.", "Together these used 33 vCPU-minutes."]}}